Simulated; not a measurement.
{"formula": "ThReB4", "space_group": "Cmmm", "property": "surface energy and work function", "of": {"face": "(0 1 0)", "termination": "Th, with 2 B at 0.42 Å beneath it as cut"}, "method": {"name": "r²SCAN on a slab", "program": "dft", "known_error": "In our r²SCAN tests, work functions were 0.2 eV too low on average and up to 0.7 (37 faces of 16 crystals), and five elements' mean surface energies within 21% of measurement; compounds' are untested."}, "notes": ["The surface stress is rough: in our test on one face of a metal, it went from 0.8 to 1.9 N/m with the mesh and the thickness.", "The cut breaks 42.9 Th–B (2.76 to 2.85 Å), 14.3 Th–Re (3.19 Å), 7.2 B–B (1.88 Å) and 7.2 Th–Th (3.87 Å) bonds per nm², for the two new faces together.", "The slab is bare and stoichiometric. A learned potential (PET-OMat) chose its cut and starting positions, from which r²SCAN relaxed it. A reconstruction may have been missed, and no other thickness was tried.", "The values leave out spin–orbit coupling."], "values": {"surface_energy_J_per_m2": 2.36, "work_function_eV": 3.11, "tensile_surface_stress_averaged_over_directions_N_per_m": 5.3, "outer_atoms_move_out_from_slab_middle_A": {"Th": -0.01}}, "structure": {"cell": {"a": 7.479, "b": 9.57, "c": 3.739}, "sites": [["Th", "4i", 0, 0.1985, 0], ["Re", "4g", 0.3182, 0, 0], ["B", "4h", 0.1307, 0, 0.5], ["B", "4j", 0, 0.411, 0.5], ["B", "8q", 0.2186, 0.345, 0.5]], "relaxed_in": "r²SCAN", "starting_structure": "a calculated one from the Materials Project", "slab": {"atoms": 36, "thickness_A": 14.4, "surface_cell": {"a": 3.74, "b": 7.48, "gamma": 90.0}}}, "ground_state": {"method": "r²SCAN", "program": "dft", "energy_above_hull_meV_per_atom": 0, "magnetic_order": "none"}, "run_times": {"this_property": ["The learned potential PET-OMat, first guess at the structure, which DFT may not use (12 atoms): 8 s on 4 vCPUs (Intel Xeon).", "The learned potential PET-OMat, screening and relaxations of candidate slabs, 3 runs (at most 112 atoms): from 51 s (1 face) to 2.3 min (12 faces) on 16 vCPUs, summing to 4.1 min.", "r²SCAN relaxation in a fixed cell, 3 runs (cell with vacuum): from 25 s (24 atoms, 60 k-points, 6 steps) to 69 s (60 atoms, 30 k-points, 7 steps) on 16 vCPUs (AMD EPYC), summing to 2.0 min.", "r²SCAN single point, 6 runs: from 17 s (12 atoms, 1,485 k-points) to 47 s (60 atoms, 56 k-points, cell with vacuum) on 16 vCPUs (AMD EPYC), summing to 2.5 min.", "Together these used 2.3 vCPU-hours.", "These runs were for 3 cuts of its faces together."]}}